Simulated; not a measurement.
{"formula": "AuSb2P", "space_group": "Pmm2", "property": "Bader charges", "method": {"name": "r²SCAN, with Bader's analysis of the density", "program": "our DFT code", "known_error": "In our tests on over 100 crystals, our DFT code's and VASP's mean charges of an element differed by 0.01 e in the median, and by about 0.3 e at most, in perchlorates, where our DFT code's match a calculation with all the electrons."}, "notes": ["Sites are numbered by element in the order of the structure's list, and are given only where an element's atoms differ by 0.05 e or more.", "A Bader charge is not an oxidation state: in a salt it's usually smaller, and in an alloy it also counts how the atoms share the space.", "Our own script averages the atoms' charges, and gives any maximum of the density on a bond between two like atoms of a non-metal or metalloid to those atoms.", "Electrons between the atoms, as in an electride, count as an atom's unless the density has a maximum there.", "The values leave out spin–orbit coupling."], "values": {"mean_charges_e": {"Au": -0.56, "Sb": 0.62, "P": -0.68}, "charges_of_unlike_sites_e": {"Sb1": 0.65, "Sb2": 0.59}, "mean_basin_volumes_Å3": {"Au": 24.0, "Sb": 22.8, "P": 22.5}}, "structure": {"cell": {"a": 3.83, "b": 5.61, "c": 4.29}, "sites": [["Au", "1a", 0, 0, 0], ["Sb", "1b", 0, 0.5, 0.0492], ["Sb", "1c", 0.5, 0, 0.5033], ["P", "1d", 0.5, 0.5, 0.4516]], "relaxed_in": "r²SCAN", "starting_structure": "a calculated one from the Alexandria database"}, "ground_state": {"method": "r²SCAN", "program": "our DFT code", "energy_above_hull_meV_per_atom": 101, "magnetic_order": "none"}, "run_times": {"this_property": ["Our DFT code, r²SCAN single point with Bader charges (4 atoms, 2,288 k-points): 36 s on 4 vCPUs (AMD EPYC)."]}}